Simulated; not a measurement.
{"step": "Ti(CH3)(NH2)Cl3* → Ti(CH3)(NH)Cl3* + H*", "face": "TiN(100)", "about": "Part of a network of reactions for the thermal atomic layer deposition of TiN on itself. The slab was cut from the crystal at rev-vdW-DF2's lattice (a = 4.230 Å), and is 6.4 Å thick, with its lowest 50% of atoms held and N and Ti outermost. In rev-vdW-DF2 it had the lowest surface energy of 6 endings with the film's own formula, of 6 low-index faces that aren't polar, each in its smallest cell. In rev-vdW-DF2's tests of this slab with Cl, CO and an adatom, a finer k-mesh than the energies' moved an energy of adsorption by up to 0.03 eV (1.4%), a wider cell (where the site was the same) by 0.010 eV (0.5%), and more held layers by 0.12 eV (6.2%), where the percentages are of those energies' mean size. Its low work function can bring the program's warning of density in the vacuum, but 7.5 Å more vacuum moved the energies of NH₃, NH₂ and Br by under 0.001 eV (0.1% of their binding). Vibrations are taken on a rigid slab, so by the reduced mass the stretch of a bond to one of its N, other than H's, can be a quarter or more too low.", "method": "Plane-wave PAW DFT in our DFT code. rev-vdW-DF2 made the structures and vibrations, from starts that learned potentials proposed, and r²SCAN+rVV10, optB88-vdW and RPBE are single points on those structures. optB88-vdW is close kin to rev-vdW-DF2, so their agreement shows little, and RPBE has no dispersion, so it binds large fragments too weakly. A star marks what is adsorbed. Each fragment is alone in its cell on a clean face, where a film that grows is crowded and rough. Energies are electronic, with no zero-point energy unless they say so. The slab is Ti48N48, with its lowest 48 atoms held, in a cell of 1.07 nm² by 25 Å, with a dipole correction. Its k-mesh is 2×2 shifted for structures and 3×3 for energies, which are extrapolated from a Gaussian smearing of 0.2 eV. Each energy had a search for lower electronic states. rev-vdW-DF2's also tested for a magnet, and the other methods have spin only where it found one. Wavenumbers are with the slab held still, so by the reduced mass the stretch of a bond to one of its atoms is too low, by up to about half where that atom is much the lighter. Reactants and products are each at their lowest found, and apart, from runs that aren't among those timed here. Atoms count as bonded within 1.22 times the sum of their covalent radii plus 0.1 Å, and hollows of different stacking aren't told apart.", "search": "The learned potential PET-MAD began 18 scans and 40 guesses with the bonds half made, and refined the lowest, which it also tried at 24 other places. Another learned potential climbed from 32 copies of the lowest tops. DFT tried 2 of the lowest paths, and a lower one may exist. Moves between sites and conformers are taken to be faster than the step. One calculator jumped between all these structures, which is the likely cause of any warning on its trajectory's energy.", "known_errors": ["Against 15 barriers of small molecules on Ru, Rh, Ir and NiAl, derived from measurements (three are those of functionals that match molecular beams, one of them RPBE), the mean absolute error was 0.41 eV (46% of the mean size) in rev-vdW-DF2, 0.50 (55%) in r²SCAN+rVV10, 0.35 (39%) in optB88-vdW and 0.16 (18%) in RPBE. On average rev-vdW-DF2 put the 7 from the gas 0.56 eV (77%) too low, the 5 splittings on the surface 0.29 eV (31%) too low and the 3 recombinations 0.28 eV (22%) too high. In rev-vdW-DF2, 29 differences between them of over 0.2 eV (0.87 on average) were 58% off, and 86% had the right sign. So rev-vdW-DF2 missed our pass mark (0.2 eV and 25%, with differences under 50% off and 85% right in sign). RPBE met it. Trends between faces are barely tested. No measured case had a halogen, a precursor or a large ligand, or was on Mo or a silicide.", "In all 26 whole reactions that were checked against tabulated enthalpies (of metal halides, carbonyls and RuO₄), all four methods put the way from the gaseous precursor to the film too far uphill, by a mean 1.6 to 1.9 eV a molecule (47% to 57% of the mean size). Their spread doesn't show this error, and how it's shared among the steps is unknown.", "A random 162 steps were searched again on PET-MAD alone, about three times as hard and from another seed. In rev-vdW-DF2 its top was over 0.1 eV lower (about 14% of a typical barrier) in 24, and that much higher in 11. Only 10 of the lower ones were converged saddles that lead to the products, and those were at most 0.5 eV lower.", "As a test of the program alone, VASP made r²SCAN+rVV10 single points on the same structures for 1099 steps of smaller fragments without spin. Its barriers differed from our DFT code's by a mean 0.004 eV (0.6% of their mean size), and by at most 0.03."], "outcome": "The top is a saddle that was converged on DFT's forces, with a negative curvature along its mode. DFT relaxations from its two sides gave the structures before and after it. Those could stop at 0.05 eV/Å, so either may be a shelf and no true minimum.", "top_above_the_reactants_eV": {"rev-vdW-DF2": 1.35, "r²SCAN+rVV10": 1.38, "optB88-vdW": 1.41, "RPBE": 1.42, "range": "0.07 eV, 5% of their mean size (0.06 eV without RPBE)"}, "reaction_energy_eV": {"rev-vdW-DF2": 0.93, "r²SCAN+rVV10": 0.77, "optB88-vdW": 0.82, "RPBE": 0.84, "range": "0.16 eV, 19% of their mean size (0.16 eV without RPBE)", "signs": "agree"}, "rates": {"about": "By transition-state theory, at kT/h over the highest in free energy of the top and the two sides, with no tunnelling, diffusion or count of equivalent paths. Where two fragments meet, a constant is per site, and is to be multiplied by both coverages. The adsorbate's atoms vibrate harmonically on a rigid slab, with imaginary modes and those under 50 cm⁻¹ raised to that, which understates the entropy of what is loosely bound.", "°C": [200, 300, 400], "forward": {"rev-vdW-DF2_zero_point_change_to_the_top_eV": -0.17, "rev-vdW-DF2_prefactor_over_the_top_at_300_°C_per_s": "3.8e+12", "log10_rate_constant_per_s": {"rev-vdW-DF2": [0.0, 2.2, 3.8], "r²SCAN+rVV10": [-0.4, 1.9, 3.5], "optB88-vdW": [-0.6, 1.7, 3.4], "RPBE": [-0.8, 1.6, 3.3], "range": [0.8, 0.6, 0.5], "range_without_RPBE": [0.6, 0.5, 0.4]}}, "backward": {"rev-vdW-DF2_zero_point_change_to_the_top_eV": 0.03, "rev-vdW-DF2_prefactor_over_the_top_at_300_°C_per_s": "2.2e+12", "log10_rate_constant_per_s": {"rev-vdW-DF2": [7.6, 8.4, 9.0], "r²SCAN+rVV10": [5.5, 6.7, 7.5], "optB88-vdW": [5.7, 6.9, 7.7], "RPBE": [5.8, 6.9, 7.7], "range": [2.1, 1.7, 1.5], "range_without_RPBE": [2.1, 1.7, 1.5]}}}, "in_rev-vdW-DF2": {"apart": {"Ti(CH3)(NH2)Cl3*": "Ti to 1 N and 4 Ti; Cl to 1 Ti (×3); N to 1 Ti", "Ti(CH3)(NH)Cl3*": "Ti to 1 N and 4 Ti; Cl to 1 Ti (×3); N to 1 Ti", "H*": "H to 1 Ti"}, "along_the_path": {"before": {"eV_against_the_top_on_the_structures_mesh": -1.34, "parting_N9–H10_Å": 1.02, "bonded": "Ti to 1 N and 4 Ti; Cl to 1 Ti (×3); N to 1 Ti"}, "top": {"eV_against_the_top_on_the_structures_mesh": 0.0, "parting_N9–H10_Å": 1.42, "bonded": "Ti to 1 N and 4 Ti; Cl to 1 Ti (×3); N to 1 Ti; H to 1 N and 1 Ti"}, "after": {"eV_against_the_top_on_the_structures_mesh": -0.27, "parting_N9–H10_Å": 2.15, "bonded": "Ti to 1 N and 4 Ti; Cl to 1 Ti (×3); N to 1 Ti; H to 1 N"}}, "at_the_top": {"bonds_to_the_slab_Å": {"Ti1–N(s)": [2.23], "Ti1–Ti(s)": [3.05, 3.17, 3.24, 3.32], "Cl6–Ti(s)": [2.49], "Cl7–Ti(s)": [2.46], "Cl8–Ti(s)": [2.47], "N9–Ti(s)": [2.06], "H10–N(s)": [1.26], "H10–Ti(s)": [2.05]}, "own_bonds_Å": {"Ti1–C2": 2.13, "Ti1–Cl6": 2.43, "Ti1–Cl7": 2.56, "Ti1–Cl8": 2.42, "Ti1–N9": 1.91}, "bader_charge_e": -1.0, "bader_charges_e": {"Ti1": 1.9, "C2": -0.4, "Cl6": -0.64, "Cl7": -0.68, "Cl8": -0.65, "N9": -1.29}, "work_function_eV": {"clean": 3.17, "with_it": 4.74}, "d_band_centre_of_the_bonded_atoms_when_clean_eV": 0.79, "largest_move_of_a_slab_atom_Å": 0.21, "wavenumbers_cm-1": "1369i 83 88 92 105 126 145 152 162 173 187 224 233 234 265 301 336 460 477 524 547 570 624 683 1098 1135 1377 1383 1412 2922 3006 3017 3404", "structure_Å": "Ti1 0.00 0.00 2.32; C2 0.30 0.02 4.43; H3 1.15 -0.62 4.70; H4 0.49 1.04 4.79; H5 -0.60 -0.37 4.92; Cl6 -0.84 2.28 2.43; Cl7 -2.49 -0.60 2.45; Cl8 0.38 -2.39 2.45; N9 1.76 0.67 1.98; H10 1.61 1.82 1.15; H11 2.51 0.80 2.66; Ti(s) 1.97 0.16 -0.01; Ti(s) -2.30 -0.55 0.00; Ti(s) 0.22 -2.24 -0.02; Ti(s) -0.69 2.00 -0.03; N(s) -0.18 -0.11 0.10; N(s) 1.48 2.42 0.05"}}, "run_times": ["a search for a fragment's poses with the learned potential PET-MAD (107 atoms): 688 s on 16 vCPUs (AMD EPYC).", "a search for a step's saddles with the learned potential PET-MAD (107 atoms): 989 s on 16 vCPUs (Intel Xeon).", "rev-vdW-DF2 search for a saddle and its ends in our DFT code, with the learned potential PET-MAD choosing the steps (107 atoms): 894 s on 16 vCPUs (AMD EPYC).", "rev-vdW-DF2 relaxation of a slab in our DFT code (96 atoms): 72 s on 16 vCPUs (Intel Xeon).", "rev-vdW-DF2 single point on a slab in our DFT code, with a search for lower electronic states, 3 runs (96 to 107 atoms): 53 to 958 s each on 16 vCPUs (AMD EPYC, Intel Xeon).", "r²SCAN+rVV10 single point on a slab in our DFT code, with a search for lower electronic states, 2 runs (96 to 107 atoms): 141 to 174 s each on 16 vCPUs (AMD EPYC).", "optB88-vdW single point on a slab in our DFT code, with a search for lower electronic states, 2 runs (96 to 107 atoms): 53 to 219 s each on 16 vCPUs (AMD EPYC, Intel Xeon).", "RPBE single point on a slab in our DFT code, with a search for lower electronic states, 2 runs (96 to 107 atoms): 125 to 199 s each on 16 vCPUs (Intel Xeon).", "searches for saddles and their ends with a learned potential, and not DFT (107 atoms): 19 s on one shared H100.", "rev-vdW-DF2 force constants of an adsorbate by finite differences in our DFT code, 2 runs (107 atoms): 496 to 1,115 s each on 16 vCPUs (AMD EPYC, Intel Xeon)."]}